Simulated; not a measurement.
{"series": "Core levels after adsorption of the hydrides of group 16 on Ru(0001), with a quarter layer of O in hcp hollows (2×2)", "what_changes": "the element", "about": "These values are gathered from the members' own records, and the series may have further members that aren't given here. A pair of members is compared in the methods that have both. The methods disagree on it if two put it in opposite orders, each by more than any stated margin, and it's otherwise too close to tell if one is within that margin. Signs are counted likewise. A percentage is null where the mean size is within the margin. Agreement between methods doesn't show that they're right.", "quantities": [{"quantity": "shift of the named atom's line from the free molecule's, in eV", "methods_and_checks": ["Plane-wave PAW DFT in VASP 6.6.1, as the difference of total energies with and without a core hole, corrected on a surface for the hole's periodic images. Each functional takes the same structure, which r²SCAN+rVV10 in our DFT code relaxed, mostly from a learned potential's proposal. Each element's binding energies are tied to one measured line, so the functionals' agreement on their size shows little, and it's their changes between members that test them. The runs have a frozen core, and on our test molecules r²SCAN's 2p shifts of Al, Si, P and S were on average 6 to 7% larger than all-electron PySCF's, by up to 0.6 eV, and some metals' were off by as large a share or more. A small shift whose initial- and final-state parts nearly cancel can be off by a larger one. A member with unlike atoms of an element gives the sort that its note names. Unless the quantity names an element, that atom can be of another element from one member to the next, as the one that binds comes first. Outside metals each face has its own zero, its vacuum level, so a change of binding energy between faces includes that of their potentials, and spectra wouldn't show it as it stands. Members can differ in their site and coverage, and their own records have the known errors."], "members": [{"member": "H2O", "note": "1s of O in H2O, bonded to 2 H, and to Ru of the surface; counted from free H2O's O bonded to 2 H", "r²SCAN": -1.02, "RPBE": -1.28, "PBEsol": -1.06}, {"member": "H2S", "note": "2p3/2 of S in H2S, bonded to 2 H, and to Ru of the surface; counted from free H2S's S bonded to 2 H", "r²SCAN": -1.23, "RPBE": -1.42, "PBEsol": -1.2}, {"member": "H2Se", "note": "3d5/2 of Se in H2Se, bonded to 2 H, and to Ru of the surface; counted from free H2Se's Se bonded to 2 H; its sort is unchecked against measurements", "r²SCAN": -1.25, "RPBE": -1.42, "PBEsol": -1.21}], "agreement": {"margin": 0.1, "all methods": {"on_each_member's_sign": {"agree": 3, "disagree": 0}, "on_each_pair's_order": {"agree": 2, "disagree": 0, "too_close_to_tell": 1}}, "RPBE against r²SCAN": {"on_each_member's_sign": {"agree": 3, "disagree": 0}, "on_each_pair's_order": {"agree": 2, "disagree": 0, "too_close_to_tell": 1}, "mean_difference": -0.207, "mean_absolute_difference_as_percent_of_the_mean_size": 17.7, "mean_absolute_difference_in_changes_between_members_as_percent_of_their_mean_size": 39.1}, "PBEsol against r²SCAN": {"on_each_member's_sign": {"agree": 3, "disagree": 0}, "on_each_pair's_order": {"agree": 2, "disagree": 0, "too_close_to_tell": 1}, "mean_difference": 0.01, "mean_absolute_difference_as_percent_of_the_mean_size": 3.1, "mean_absolute_difference_in_changes_between_members_as_percent_of_their_mean_size": 34.8}}}, {"quantity": "shift from the substrate's own line, of a surface atom that the species has changed, in eV", "methods_and_checks": ["Plane-wave PAW DFT in VASP 6.6.1, as the difference of total energies with and without a core hole, corrected on a surface for the hole's periodic images. Each functional takes the same structure, which r²SCAN+rVV10 in our DFT code relaxed, mostly from a learned potential's proposal. Each element's binding energies are tied to one measured line, so the functionals' agreement on their size shows little, and it's their changes between members that test them. The runs have a frozen core, and on our test molecules r²SCAN's 2p shifts of Al, Si, P and S were on average 6 to 7% larger than all-electron PySCF's, by up to 0.6 eV, and some metals' were off by as large a share or more. A small shift whose initial- and final-state parts nearly cancel can be off by a larger one. A member with unlike atoms of an element gives the sort that its note names. Unless the quantity names an element, that atom can be of another element from one member to the next, as the one that binds comes first. Outside metals each face has its own zero, its vacuum level, so a change of binding energy between faces includes that of their potentials, and spectra wouldn't show it as it stands. Members can differ in their site and coverage, and their own records have the known errors."], "members": [{"member": "H2O", "note": "3d5/2 of surface Ru bonded to 9 Ru, and to O of the species", "r²SCAN": -0.3, "RPBE": -0.28, "PBEsol": -0.25}, {"member": "H2S", "note": "3d5/2 of surface Ru bonded to 9 Ru, and to S of the species", "r²SCAN": -0.35, "RPBE": -0.32, "PBEsol": -0.31}, {"member": "H2Se", "note": "3d5/2 of surface Ru bonded to 9 Ru, and to Se of the species; its sort is unchecked against measurements", "r²SCAN": -0.37, "RPBE": -0.34, "PBEsol": -0.32}], "agreement": {"margin": 0.1, "all methods": {"on_each_member's_sign": {"agree": 3, "disagree": 0}, "on_each_pair's_order": {"agree": 0, "disagree": 0, "too_close_to_tell": 3}}, "RPBE against r²SCAN": {"on_each_member's_sign": {"agree": 3, "disagree": 0}, "on_each_pair's_order": {"agree": 0, "disagree": 0, "too_close_to_tell": 3}, "mean_difference": 0.0267, "mean_absolute_difference_as_percent_of_the_mean_size": 7.8, "mean_absolute_difference_in_changes_between_members_as_percent_of_their_mean_size": null}, "PBEsol against r²SCAN": {"on_each_member's_sign": {"agree": 3, "disagree": 0}, "on_each_pair's_order": {"agree": 0, "disagree": 0, "too_close_to_tell": 3}, "mean_difference": 0.0467, "mean_absolute_difference_as_percent_of_the_mean_size": 13.7, "mean_absolute_difference_in_changes_between_members_as_percent_of_their_mean_size": null}}}]}